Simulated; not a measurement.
{"formula": "Mg3PdPt", "space_group": "Cmcm", "property": "orbital make-up of the electronic states", "method": {"name": "r²SCAN, with Löwdin's projections of the states", "program": "our DFT code", "known_error": "In our tests on 61 crystals, our DFT code and VASP agreed within 0.05 eV on a centre and 1 point on a share nine times in ten, but another choice of orbitals often changes a share by 10 to 60% of itself, and typically moves a centre by 0.1 eV, or by 0.3 for an early metal's d and 0.7 for a metal's p."}, "notes": ["Our DFT code projects the states on free atoms' orbitals, made orthogonal by Löwdin's method, and our own script averages over energy, so counts and shares are approximate.", "A shell's centre is the mean energy of the middle 80% of its filled states, over all its element's atoms, and its marks are the means around their 10% and 90% points. Its count includes its share of the bonds, so a formally empty shell has one too.", "Energies are from the Fermi level, and states are counted down to −12 eV. A shell may have gaps between its marks, so its centre is a mean and needn't be a level. Weight in a distant band can pull a mark far out, and the centre too.", "Densities of states are of both spins, and are converged to about 5%, except beside narrow peaks and in dips. Those at the Fermi level are averaged over about 0.1 eV, so beside a steep edge they take in its tail.", "These states are calculated without spin–orbit coupling, which would split Pt 5d."], "caution": "Some of these results are doubtful; see the notes after them.", "values": {"filled_shells": {"Pd 4d": {"electrons_per_atom": 9.7, "centre_eV": -3.18, "lower_mark_eV": -4.5, "upper_mark_eV": -2.1}, "Pt 5d": {"electrons_per_atom": 9.5, "centre_eV": -3.32, "lower_mark_eV": -4.5, "upper_mark_eV": -2.1}}, "states_at_the_fermi_level_per_eV_per_atom": 0.31, "mean_states_per_eV_per_atom_in_ranges_from_the_fermi_level": {"−1.5 to 0 eV": 0.31, "−0.3 to 0 eV": 0.34, "0 to 0.3 eV": 0.3, "0 to 1.5 eV": 0.29}, "shares_at_the_fermi_level_percent": {"Pt 5d": 13, "Pd 4d": 11, "the rest": 77}, "states_at_the_fermi_level_per_eV_per_atom_of_its_element": {"Pd 4d": 0.16, "Pt 5d": 0.2}}, "structure": {"cell": {"a": 4.567, "b": 15.989, "c": 4.57}, "sites": [["Mg", "4c", 0, 0.0634, 0.25], ["Mg", "4c", 0, 0.2498, 0.25], ["Mg", "4c", 0, 0.4356, 0.25], ["Pd", "4c", 0, 0.6535, 0.25], ["Pt", "4c", 0, 0.8484, 0.25]], "relaxed_in": "r²SCAN", "starting_structure": "a calculated one from the Alexandria database"}, "ground_state": {"method": "r²SCAN", "program": "our DFT code", "energy_above_hull_meV_per_atom": 42, "magnetic_order": "none"}, "notes_on_the_results": {"notes": ["Within 1.5 eV of the Fermi level the density of states, per eV and atom and averaged over about 0.1 eV, is highest (0.37) at −0.30 eV. Within 1.5 eV of the Fermi level it is lowest (0.25) at −1.15 eV.", "The rest of the states lies in shells that aren't named, such as most elements' outer s, or in no orbital, as between the atoms. At the Fermi level it is so large that the named shells are a poor description. Most metals' empty p shells aren't projected on, so their neighbours' counts and shares take in part of that weight."]}, "run_times": {"this_property": ["Our DFT code, r²SCAN single point with density of states (10 atoms, 8×8×8 k-mesh, 15×15×15 k-mesh for the density of states): 30 s on 16 vCPUs (AMD EPYC)."]}}